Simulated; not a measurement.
{"formula": "K2LiFeCl6", "space_group": "Fm-3m", "property": "relaxed structure and formation energy", "method": {"name": "r²SCAN+U (U = 2.5 eV on Fe)", "program": "dft", "known_error": "On oxides and halides with a U in our tests, it missed measured formation enthalpies by 0.03 eV per atom and volumes by 1% on average. Its competing phases and elements may have used any of our builds. Put on one zero, their energies agreed within 0.13 meV per atom in nine of ten, but about one magnetic run in fifty ended in another state."}, "notes": ["A learned potential took the relaxation's first steps, and DFT finished it. No distortion of lower symmetry was looked for, except any that an order of spins or orbitals brings, so the crystal may be unstable against one.", "The hull is built from a list of measured and predicted phases of these elements, in the same method. Most of those were relaxed by a learned potential and then loosely by DFT, which in a few left the potential's cell as it was.", "The energies of the metals with a U, and of O₂, F₂ and Cl₂, each have a shift that is fitted to measured formation enthalpies.", "The formation energy is relative to bcc K, bcc Li, Fe's fitted energy and Cl₂'s fitted energy.", "Its gap is called direct or indirect in the zone of the magnetic cell, which is twice as large as the crystal's primitive cell and folds its bands.", "In our tests on five chlorides and bromides, the gap in r²SCAN with a U was up to 1.5 eV too narrow.", "r²SCAN+U can choose the wrong magnetic order, or give one to a crystal that really has none."], "structure": {"cell": {"a": 9.844}, "sites": [["K", "8c", 0.25, 0.25, 0.25], ["Li", "4a", 0, 0, 0], ["Fe", "4b", 0.5, 0.5, 0.5], ["Cl", "24e", 0.2573, 0, 0]], "relaxed_in": "r²SCAN+U (U = 2.5 eV on Fe)", "before_relaxation": {"source": "a calculated one from the Open Quantum Materials Database", "space_group": "Fm-3m", "cell": {"a": 9.811}, "sites": [["K", "8c", 0.25, 0.25, 0.25], ["Li", "4a", 0, 0, 0], ["Fe", "4b", 0.5, 0.5, 0.5], ["Cl", "24e", 0.2567, 0, 0]]}}, "values": {"formation_energy_eV_per_atom": -1.747, "energy_above_hull_meV_per_atom": 9, "band_gap_eV": 2.13, "gap_is_direct": true, "least_direct_gap_eV": 2.13, "density_g_per_cm3": 2.46, "volume_Å3_per_atom": 23.85, "magnetic_order": "antiferromagnetic", "kind_of_order_is_decided_in_this_method": true, "net_moment_μB_per_formula_unit": 0.0, "dimensions_of_bonding": 3, "is_polar": false, "nearest_neighbours_Å": {"Fe–Cl": 2.39, "Li–Cl": 2.53, "K–Cl": 3.48}, "neighbours": {"K": "12 Cl at 3.48 Å [KCl₁₂ cuboctahedron]", "Li": "6 Cl at 2.53 Å [LiCl₆ octahedron]", "Fe": "6 Cl at 2.39 Å [FeCl₆ octahedron]", "Cl": "1 Fe at 2.39 Å, 1 Li at 2.53 Å and 4 K at 3.48 Å"}, "lowest_mixture_of_other_formulas": [{"formula": "KFeCl4", "space_group": "P2_1/c", "share_of_atoms": 0.6, "formation_energy_eV_per_atom": -1.499, "structure_is_from": "the Materials Project"}, {"formula": "KCl", "space_group": "Fm-3m", "share_of_atoms": 0.2, "formation_energy_eV_per_atom": -2.226, "structure_is_from": "the Materials Project"}, {"formula": "LiCl", "space_group": "Fm-3m", "share_of_atoms": 0.2, "formation_energy_eV_per_atom": -2.059, "structure_is_from": "the Materials Project"}], "energy_above_that_mixture_meV_per_atom": 9}, "notes_on_the_results": {"notes": ["Through its 6 Cl, Li shares corners with 6 Fe. Through its 6 Cl, Fe shares corners with 6 Li. That count leaves out K.", "Another structure of this formula, one from our own calculations in space group P2_1/c, lies 6 meV per atom below the crystal. That structure has a formation energy of −1.754 eV per atom and 23.8 Å³ per atom, and is listed with 20 atoms in its primitive cell. On its own mesh of k-points, that structure's gap is 2.3 eV in r²SCAN+U (a full calculation may find another magnetic order, and a gap that differs by about 1 eV).", "Occupations of the d shells' natural orbitals, out of 1 for each spin, with U = 2.5 eV on Fe: Fe, majority 1.00 × 4, 0.99 and minority 0.32 × 2, 0.08 × 3."]}, "run_times": {"relaxation_and_ground_state": ["The learned potential PET-OMat, first guess at the structure, which DFT may not use (10 atoms): 9 s on 4 vCPUs (AMD EPYC).", "r²SCAN+U single point, 6 runs (spin-polarised): from 7 s (10 atoms, 4×4×4 k-mesh, light settings) to 21 s (20 atoms, 32 k-points, light settings) on 4 vCPUs (Intel Xeon), summing to 81 s.", "r²SCAN+U single point (20 atoms, 108 k-points, spin-polarised): 12 s on 16 vCPUs (Intel Xeon).", "r²SCAN+U relaxation (10 atoms, 4×4×4 k-mesh, spin-polarised, 5 steps): 13 s on 4 vCPUs (Intel Xeon).", "r²SCAN+U single point (10 atoms, 4×4×4 k-mesh, light settings): 6 s on 4 vCPUs (Intel Xeon).", "r²SCAN+U single point with band energies, 2 runs (20 atoms, 108 k-points, spin-polarised): 9 s (bands at 13 k-points) and 13 s (bands at 34 k-points) on 16 vCPUs (AMD EPYC).", "Together these used 16 vCPU-minutes."]}}